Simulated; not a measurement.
{"formula": "Fe4Co", "space_group": "C2/m", "property": "orbital make-up of the electronic states", "method": {"name": "r²SCAN, with Löwdin's projections of the states", "program": "our DFT code", "known_error": "In our tests on 61 crystals, our DFT code and VASP agreed within 0.05 eV on a centre and 1 point on a share nine times in ten, but another choice of orbitals often changes a share by 10 to 60% of itself, and typically moves a centre by 0.1 eV, or by 0.3 for an early metal's d and 0.7 for a metal's p."}, "notes": ["Our DFT code projects the states on free atoms' orbitals, made orthogonal by Löwdin's method, and our own script averages over energy, so counts and shares are approximate.", "A shell's centre is the mean energy of the middle 80% of its filled states, over all its element's atoms, and its marks are the means around their 10% and 90% points. Its count includes its share of the bonds, so a formally empty shell has one too.", "Energies are from the Fermi level, and states are counted down to −12 eV. A shell may have gaps between its marks, so its centre is a mean and needn't be a level. Weight in a distant band can pull a mark far out, and the centre too.", "Densities of states are of both spins, and are converged to about 5%, except beside narrow peaks and in dips. Those at the Fermi level are averaged over about 0.1 eV, so beside a steep edge they take in its tail.", "The rest of the states lies in shells that aren't named, such as most elements' outer s, or in no orbital, as between the atoms. Most metals' empty p shells aren't projected on, so their neighbours' counts and shares take in part of that weight.", "The remaining notes are on the crystal's structure and ground state.", "r²SCAN puts the magnetic metals Cr, Fe and Co too low in energy beside many of their compounds, so one that has been made can seem unstable, most of all where that element is among its competing phases.", "r²SCAN can give a metal moments that are too large, or that the real one lacks, and can choose the wrong order."], "caution": "The crystal's structure or ground state is in some doubt; see the notes after the results.", "values": {"filled_shells": {"Fe 3d": {"electrons_per_atom": 6.8, "centre_eV": -2.43, "lower_mark_eV": -4.6, "upper_mark_eV": -0.8}, "Co 3d": {"electrons_per_atom": 7.7, "centre_eV": -2.73, "lower_mark_eV": -4.7, "upper_mark_eV": -1.2}}, "states_at_the_fermi_level_per_eV_per_atom": 0.44, "mean_states_per_eV_per_atom_in_ranges_from_the_fermi_level": {"−1.5 to 0 eV": 1.27, "−0.3 to 0 eV": 0.6, "0 to 0.3 eV": 0.36, "0 to 1.5 eV": 0.57}, "shares_at_the_fermi_level_percent": {"Fe 3d": 75, "Co 3d": 8, "the rest": 16}, "states_at_the_fermi_level_per_eV_per_atom_of_its_element": {"Fe 3d": 0.41, "Co 3d": 0.18}}, "structure": {"cell": {"a": 11.688, "b": 4.023, "c": 2.474, "beta": 97.94}, "sites": [["Fe", "4i", 0.1997, 0, 0.8061], ["Fe", "4i", 0.401, 0, 0.6117], ["Co", "2a", 0, 0, 0]], "relaxed_in": "r²SCAN", "starting_structure": "a calculated one from the Alexandria database"}, "ground_state": {"method": "r²SCAN", "program": "our DFT code", "energy_above_hull_meV_per_atom": 26, "magnetic_order": "ferromagnetic"}, "notes_on_the_results": {"notes": ["Within 1.5 eV of the Fermi level the density of states, per eV and atom and averaged over about 0.1 eV, is highest (1.85) at the lower end of that range. Within 1.5 eV of the Fermi level it is lowest (0.35) at +0.30 eV.", "The remaining notes are on the crystal's structure and ground state.", "The crystal lies 26 meV per atom above another structure of this formula, one from Alexandria in space group I4/mmm."]}, "run_times": {"this_property": ["Our DFT code, r²SCAN single point with density of states (5 atoms, 1,134 k-points, 7,803-point k-mesh for the density of states, spin-polarised): 69 s on 16 vCPUs (AMD EPYC)."]}}